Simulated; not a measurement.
{"formula": "La3ZnGe2", "space_group": "Pnma", "property": "orbital make-up of the electronic states", "method": {"name": "r²SCAN, with Löwdin's projections of the states", "program": "our DFT code", "known_error": "In our tests on 61 crystals, our DFT code and VASP agreed within 0.05 eV on a centre and 1 point on a share nine times in ten, but another choice of orbitals often changes a share by 10 to 60% of itself, and typically moves a centre by 0.1 eV, or by 0.3 for an early metal's d and 0.7 for a metal's p."}, "notes": ["Our DFT code projects the states on free atoms' orbitals, made orthogonal by Löwdin's method, and our own script averages over energy, so counts and shares are approximate.", "A shell's centre is the mean energy of the middle 80% of its filled states, over all its element's atoms, and its marks are the means around their 10% and 90% points. Its count includes its share of the bonds, so a formally empty shell has one too.", "In our tests against measurement (in arXiv:1505.05245 and arXiv:2007.11150), r²SCAN put the d states of Zn and Cd 1.6 to 3.2 eV too high.", "Energies are from the Fermi level, and states are counted down to −12 eV, or −17 for La 5d, Zn 3d, Ge 4s and Ge 4p. A shell may have gaps between its marks, so its centre is a mean and needn't be a level. Weight in a distant band can pull a mark far out, and the centre too.", "Densities of states are of both spins, and are converged to about 5%, except beside narrow peaks and in dips. Those at the Fermi level are averaged over about 0.1 eV, so beside a steep edge they take in its tail.", "The rest of the states lies in shells that aren't named, such as most elements' outer s, or in no orbital, as between the atoms. Most metals' empty p shells aren't projected on, so their neighbours' counts and shares take in part of that weight.", "The d shell of La is wide enough to take in part of the neighbours' states, so its weight in the filled states and at the Fermi level can be too high.", "The f shell of La is empty in the free atom, so its count is mixed in from other states, and its weight in the filled states and at the Fermi level depends much on the projection.", "The remaining notes are on the crystal's structure and ground state.", "r²SCAN can give a metal moments that are too large, or that the real one lacks, and can choose the wrong order."], "values": {"filled_shells": {"La 5d": {"electrons_per_atom": 2.2, "centre_eV": -1.62, "lower_mark_eV": -6.2, "upper_mark_eV": -0.2}, "La 4f": {"electrons_per_atom": 0.1, "centre_eV": -1.22, "lower_mark_eV": -4.3, "upper_mark_eV": -0.2}, "Zn 3d": {"electrons_per_atom": 9.9, "centre_eV": -7.35, "lower_mark_eV": -7.8, "upper_mark_eV": -7.1}, "Ge 4s": {"electrons_per_atom": 1.4, "centre_eV": -8.12, "lower_mark_eV": -8.9, "upper_mark_eV": -5.7}, "Ge 4p": {"electrons_per_atom": 3.2, "centre_eV": -1.8, "lower_mark_eV": -3.8, "upper_mark_eV": -0.8}}, "states_at_the_fermi_level_per_eV_per_atom": 0.48, "mean_states_per_eV_per_atom_in_ranges_from_the_fermi_level": {"−1.5 to 0 eV": 0.78, "−0.3 to 0 eV": 0.74, "0 to 0.3 eV": 0.36, "0 to 1.5 eV": 0.72}, "shares_at_the_fermi_level_percent": {"La 5d": 69, "Ge 4p": 10, "La 4f": 6, "Ge 4s": 1, "the rest": 14}, "states_at_the_fermi_level_per_eV_per_atom_of_its_element": {"La 5d": 0.66, "La 4f": 0.057, "Zn 3d": 0.009, "Ge 4s": 0.012, "Ge 4p": 0.15}}, "structure": {"cell": {"a": 12.298, "b": 4.369, "c": 12.196}, "sites": [["La", "4c", 0.059, 0.25, 0.1176], ["La", "4c", 0.1953, 0.25, 0.8015], ["La", "4c", 0.3771, 0.25, 0.0652], ["Zn", "4c", 0.1416, 0.25, 0.3559], ["Ge", "4c", 0.3018, 0.25, 0.4952], ["Ge", "4c", 0.4683, 0.25, 0.8221]], "relaxed_in": "r²SCAN", "starting_structure": "a calculated one from the Alexandria database"}, "ground_state": {"method": "r²SCAN", "program": "our DFT code", "energy_above_hull_meV_per_atom": 54, "magnetic_order": "ferromagnetic"}, "notes_on_the_results": {"notes": ["Within 1.5 eV of the Fermi level the density of states, per eV and atom and averaged over about 0.1 eV, is highest (1.29) at the upper end of that range. Within 1.5 eV of the Fermi level it is lowest (0.33) at −0.80 eV."]}, "run_times": {"this_property": ["Our DFT code, r²SCAN single point with density of states (24 atoms, 72 k-points, 540-point k-mesh for the density of states, spin-polarised): 9.9 min on 16 vCPUs (Intel Xeon)."]}}